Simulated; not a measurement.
{"formula": "BaCa2P2", "space_group": "P-3m1", "property": "spin–orbit splittings at the band edges", "method": {"name": "r²SCAN with spin–orbit coupling", "program": "dft", "known_error": "In our tests on 11 semiconductors with no atom heavier than tellurium, r²SCAN's split-off energies were typically 5% under the measured ones (in Carrier and Wei, arXiv:cond-mat/0403409), while its gaps are usually too narrow, and its spin splittings have had only one test against measurement (Sakano et al., arXiv:1205.3005)."}, "notes": ["The bands, and so the gap, were made self-consistent with spin–orbit coupling, with no atom moved.", "The crystal has an inversion, which with time reversal keeps every level twofold, so no band's spins are split.", "The remaining notes are on the crystal's structure and ground state.", "The gap in r²SCAN+rVV10 is typically 20 to 30% too narrow, by our tests."], "values": {"r²SCAN_gap_without_the_coupling_eV": 1.8, "r²SCAN_gap_with_the_coupling_eV": 1.8, "valence_top_at": "Γ", "conduction_bottom_at": "M", "valence_spin_splitting_meV": 0, "valence_spin_splitting_coefficient_α_eV_Å": 0, "conduction_spin_splitting_meV": 0, "conduction_spin_splitting_coefficient_α_eV_Å": 0}, "structure": {"cell": {"a": 4.752, "c": 7.807}, "sites": [["Ba", "1a", 0, 0, 0], ["Ca", "2d", "1/3", "2/3", 0.3622], ["P", "2d", "1/3", "2/3", 0.7418]], "relaxed_in": "r²SCAN+rVV10", "starting_structure": "a calculated one, made by putting other elements into a structure from the Materials Project or the Crystallography Open Database and relaxing it with the learned potential PET-OMat"}, "ground_state": {"method": "r²SCAN+rVV10", "program": "dft", "energy_above_hull_meV_per_atom": 0, "magnetic_order": "none"}, "notes_on_the_results": {"notes": ["Without the coupling, neither edge is a threefold level that lies clear of the other bands, so no split-off energy is given."]}, "run_times": {"this_property": ["r²SCAN single point, 2 runs (5 atoms): 7 s (75 k-points) and 10 s (288 k-points) on 4 vCPUs (AMD EPYC).", "r²SCAN single point with band energies, 2 runs (5 atoms, 75 k-points): 8 s (bands at 41 k-points) and 9 s (bands at 68 k-points) on 4 vCPUs (AMD EPYC).", "r²SCAN+SOC single point with band energies (5 atoms, 75 k-points, with a search for the band edges over many further k-points): 6 s on 16 vCPUs (AMD EPYC).", "Together these used 3.9 vCPU-minutes."]}}